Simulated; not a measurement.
{"material": "amorphous Si₀.₇Y₀.₃O₁.₃₅N₀.₃₄ on GaN", "family": "amorphous insulators on GaN and silicon carbide", "design": {"channel": "GaN", "host": "Si", "guest": "Y", "share": 0.3, "nitrogen": 0.2}, "what": "one cell of amorphous Si₀.₇Y₀.₃O₁.₃₅N₀.₃₄", "formula": "Y13N15O57Si30", "method": "Quenched from the melt with the learned potential PET-MAD, which also gave the vibrations, and relaxed with its cell in r²SCAN (our DFT code). The gap with vibrations is from one snapshot, so its difference from the gap at rest is noisy. A gap is at Γ. It passes over one filled level for every 20 anions, and up to as many empty ones that are spread over fewer than ten atoms. The optical permittivity is from r²SCAN in VASP.", "check_against_measurements": {"summary": "Barriers for holes were compared with 18 photoemission values from three groups, mostly of simple oxides on GaN. A change of insulator within one group's values was 0.63 eV off, against 1.03 eV for predicting no change, but among the metal oxides alone it was hardly better than predicting no change. Barriers for electrons failed the same check (1.6 eV off, no better than no change), and oxynitrides, the interface's own dipole and the other properties are unchecked.", "properties": {"barrier for holes": {"bar": "missed, with an error in a change of 0.63 eV, where 0.5 was allowed and predicting no change gives 1.03", "least_change_taken_as_resolved": "0.65 eV"}}, "failed": {"barrier for electrons": "an error in a change of 1.63 eV, against a bar of 0.50 and 1.60 for predicting no change"}}, "known_limit": "Against 12 measured cases on GaN and SiC, ten of this method's conduction edges were within about 0.8 eV, as often high as low. MgO's was about 3 eV too low, and that of an oxide of Al and Ti 1.5 eV too high. So a change in the barrier for electrons between insulators was no better than predicting none.", "caveats": ["By our own rule, a cell is partly crystallised if its cations' strongest Bragg peak is over half a perfect crystal's. Glassy ones have 0.15 to 0.4 of it, and some lie between.", "The hybrid's gaps of these glasses can miss those of real films by about 2 eV either way. Silica's is 9.9 eV against a measured 8.9 (Afanas'ev and Stesmans, 2000), and MgO's barriers on GaN are 2.3 eV for holes and 0.1 for electrons, against a measured 1.2 and 2.8 (Supardan and colleagues, 2019)."], "quench_ps": 13.8, "partly_crystallised": false, "density_g_cm3": 3.279, "optical_permittivity_zz": 2.944, "gap_ev": {"r2scan": 4.37, "hse06": 5.345, "dielectric_dependent_pbe0": 6.905, "dielectric_dependent_pbe0_with_vibrations": 6.689}, "cations": {"Si": {"anions_around": 4.033, "median_bond_angstrom": 1.657}, "Y": {"anions_around": 6.615, "median_bond_angstrom": 2.36}}, "largest_force_left_ev_angstrom": 0.049, "structure_from_learned_potential": {"lattice_angstrom": [[11.638, 0.0, 0.0], [0.0, 11.638, 0.0], [0.0, 0.0, 11.638]], "sites_fractional": [["N", 0.5967, 0.063, 0.7112], ["O", 0.9304, 0.4415, 0.6358], ["O", 0.0248, 0.2394, 0.7258], ["O", 0.645, 0.3325, 0.6327], ["Si", 0.8921, 0.2057, 0.7711], ["Si", 0.878, 0.0424, 0.3197], ["Si", 0.8869, 0.669, 0.8278], ["Si", 0.5242, 0.5681, 0.8812], ["O", 0.064, 0.3336, 0.4852], ["O", 0.3698, 0.0313, 0.018], ["O", 0.309, 0.6955, 0.0384], ["Si", 0.4338, 0.3143, 0.9256], ["O", 0.6749, 0.5504, 0.522], ["O", 0.7478, 0.9197, 0.8255], ["Si", 0.7913, 0.3014, 0.9871], ["Y", 0.118, 0.8392, 0.372], ["Si", 0.4307, 0.8295, 0.7965], ["O", 0.4628, 0.7182, 0.4898], ["O", 0.0929, 0.5524, 0.5214], ["Si", 0.6841, 0.1123, 0.1411], ["O", 0.989, 0.1137, 0.2653], ["Si", 0.9678, 0.5631, 0.2893], ["O", 0.0816, 0.2807, 0.9451], ["Si", 0.2929, 0.4263, 0.8249], ["O", 0.0653, 0.4625, 0.2609], ["O", 0.4706, 0.3827, 0.4884], ["Si", 0.0754, 0.0463, 0.1729], ["O", 0.5198, 0.2298, 0.8547], ["O", 0.0291, 0.7654, 0.5753], ["O", 0.4439, 0.2284, 0.6364], ["N", 0.0115, 0.1056, 0.0565], ["O", 0.0301, 0.6842, 0.311], ["O", 0.6753, 0.8937, 0.4464], ["Si", 0.9928, 0.4525, 0.5124], ["O", 0.8097, 0.7175, 0.9403], ["O", 0.8035, 0.7119, 0.4415], ["N", 0.9554, 0.8066, 0.8084], ["O", 0.7649, 0.0581, 0.2381], ["O", 0.5835, 0.0231, 0.1008], ["Si", 0.6179, 0.9455, 0.788], ["Y", 0.1532, 0.6879, 0.8928], ["Si", 0.549, 0.2824, 0.5504], ["O", 0.2222, 0.332, 0.2041], ["Y", 0.6589, 0.7395, 0.5874], ["N", 0.5474, 0.607, 0.0237], ["O", 0.8785, 0.5976, 0.186], ["O", 0.3624, 0.8106, 0.6747], ["N", 0.9344, 0.0985, 0.8627], ["Si", 0.3576, 0.7995, 0.5362], ["O", 0.4399, 0.7004, 0.868], ["Y", 0.4953, 0.5311, 0.3867], ["Si", 0.5649, 0.3313, 0.1291], ["Y", 0.71, 0.0671, 0.5498], ["O", 0.1984, 0.5031, 0.8924], ["N", 0.899, 0.8974, 0.336], ["O", 0.2336, 0.7312, 0.5073], ["O", 0.475, 0.829, 0.0878], ["O", 0.8784, 0.3629, 0.0789], ["Si", 0.2214, 0.6923, 0.153], ["Si", 0.2118, 0.4547, 0.2683], ["O", 0.5649, 0.8286, 0.7192], ["Y", 0.7029, 0.5418, 0.1298], ["O", 0.2516, 0.7769, 0.2543], ["Si", 0.8812, 0.0637, 0.9966], ["O", 0.6676, 0.3703, 0.0322], ["O", 0.3296, 0.9318, 0.4873], ["N", 0.5175, 0.9204, 0.8894], ["O", 0.595, 0.1849, 0.4676], ["Y", 0.3483, 0.1877, 0.2057], ["O", 0.3696, 0.0758, 0.7846], ["N", 0.8303, 0.3204, 0.8453], ["N", 0.8292, 0.6661, 0.694], ["Si", 0.485, 0.1472, 0.7461], ["Si", 0.4472, 0.7101, 0.0213], ["O", 0.1745, 0.0636, 0.8928], ["O", 0.1283, 0.0164, 0.4347], ["Si", 0.3032, 0.0153, 0.8899], ["O", 0.167, 0.6528, 0.7155], ["N", 0.7687, 0.1565, 0.0281], ["O", 0.6139, 0.2191, 0.1979], ["O", 0.5578, 0.4365, 0.219], ["Si", 0.8442, 0.8549, 0.9017], ["Si", 0.1324, 0.6689, 0.5866], ["Y", 0.0464, 0.4121, 0.7992], ["Si", 0.8105, 0.8549, 0.444], ["Si", 0.7664, 0.5792, 0.4186], ["Si", 0.914, 0.7892, 0.6598], ["O", 0.8637, 0.1074, 0.4398], ["O", 0.2512, 0.5605, 0.19], ["N", 0.8653, 0.9224, 0.0259], ["Y", 0.9387, 0.7878, 0.1566], ["Si", 0.0647, 0.1428, 0.9216], ["O", 0.2879, 0.4557, 0.3836], ["N", 0.4337, 0.4551, 0.864], ["Si", 0.4903, 0.9543, 0.0261], ["N", 0.8337, 0.8835, 0.5876], ["N", 0.8937, 0.5031, 0.4056], ["O", 0.8418, 0.1609, 0.6513], ["O", 0.3251, 0.1479, 0.3903], ["O", 0.627, 0.5702, 0.7926], ["Si", 0.2573, 0.0577, 0.4742], ["Y", 0.2822, 0.3192, 0.5346], ["O", 0.1004, 0.7064, 0.0806], ["O", 0.3028, 0.875, 0.8652], ["O", 0.3022, 0.2949, 0.8797], ["Y", 0.0442, 0.2939, 0.132], ["O", 0.0765, 0.9121, 0.1915], ["O", 0.217, 0.143, 0.5794], ["Y", 0.7481, 0.4593, 0.6986], ["Y", 0.017, 0.1575, 0.5486], ["O", 0.1955, 0.1092, 0.1727], ["O", 0.9768, 0.5752, 0.8727], ["O", 0.6772, 0.5852, 0.3109], ["O", 0.2404, 0.4089, 0.6967], ["N", 0.4436, 0.2952, 0.0667]]}, "structure_after_r2scan": {"lattice_angstrom": [[11.509, 0.313, -0.045], [0.313, 11.667, 0.036], [-0.045, 0.036, 11.778]], "sites_fractional": [["N", 0.5935, 0.0647, 0.7061], ["O", 0.9356, 0.4459, 0.6381], ["O", 0.0263, 0.2361, 0.7278], ["O", 0.6441, 0.3386, 0.6388], ["Si", 0.8929, 0.2039, 0.771], ["Si", 0.883, 0.0458, 0.322], ["Si", 0.8725, 0.6675, 0.8256], ["Si", 0.5286, 0.5619, 0.8949], ["O", 0.0685, 0.3362, 0.4878], ["O", 0.3781, 0.0369, 0.0147], ["O", 0.3069, 0.7018, 0.0366], ["Si", 0.4317, 0.3163, 0.9265], ["O", 0.681, 0.5576, 0.5262], ["O", 0.7542, 0.9307, 0.8213], ["Si", 0.7838, 0.3008, 0.9842], ["Y", 0.1202, 0.8348, 0.3721], ["Si", 0.4389, 0.828, 0.7982], ["O", 0.4662, 0.7166, 0.4891], ["O", 0.1033, 0.5492, 0.5279], ["Si", 0.6864, 0.1109, 0.1371], ["O", 0.9931, 0.1132, 0.2664], ["Si", 0.9686, 0.5663, 0.2919], ["O", 0.0764, 0.2778, 0.9529], ["Si", 0.2921, 0.4347, 0.8228], ["O", 0.0646, 0.4626, 0.2561], ["O", 0.4649, 0.3982, 0.4978], ["Si", 0.0779, 0.0419, 0.1729], ["O", 0.5201, 0.2289, 0.8568], ["O", 0.0236, 0.7576, 0.5778], ["O", 0.4414, 0.2416, 0.6404], ["N", 0.0099, 0.1007, 0.0576], ["O", 0.0306, 0.6839, 0.3131], ["O", 0.6736, 0.9101, 0.4388], ["Si", 0.9982, 0.4582, 0.5172], ["O", 0.7989, 0.7244, 0.935], ["O", 0.7925, 0.7178, 0.4279], ["N", 0.9524, 0.7969, 0.8076], ["O", 0.7733, 0.0597, 0.2338], ["O", 0.593, 0.0169, 0.0992], ["Si", 0.6201, 0.9483, 0.7845], ["Y", 0.1352, 0.6855, 0.8919], ["Si", 0.5463, 0.2947, 0.5576], ["O", 0.2185, 0.3222, 0.2003], ["Y", 0.6521, 0.7497, 0.5734], ["N", 0.546, 0.6017, 0.035], ["O", 0.8747, 0.6022, 0.191], ["O", 0.3699, 0.7979, 0.6791], ["N", 0.9372, 0.0971, 0.8637], ["Si", 0.3586, 0.7949, 0.5427], ["O", 0.4504, 0.7018, 0.8737], ["Y", 0.4888, 0.5303, 0.3795], ["Si", 0.5568, 0.3306, 0.1279], ["Y", 0.7107, 0.0741, 0.5493], ["O", 0.1902, 0.5047, 0.8925], ["N", 0.9046, 0.9005, 0.3418], ["O", 0.2351, 0.7295, 0.5135], ["O", 0.4767, 0.8305, 0.0848], ["O", 0.8645, 0.3652, 0.0798], ["Si", 0.2209, 0.6847, 0.1485], ["Si", 0.2122, 0.4482, 0.2565], ["O", 0.5709, 0.8316, 0.7185], ["Y", 0.707, 0.5273, 0.1353], ["O", 0.2525, 0.7574, 0.2565], ["Si", 0.8821, 0.0613, 0.9938], ["O", 0.6556, 0.3674, 0.0287], ["O", 0.3337, 0.9267, 0.495], ["N", 0.5266, 0.9191, 0.8886], ["O", 0.5926, 0.1993, 0.4717], ["Y", 0.3512, 0.1753, 0.198], ["O", 0.3692, 0.0856, 0.7837], ["N", 0.8283, 0.3185, 0.846], ["N", 0.8186, 0.6704, 0.6918], ["Si", 0.4834, 0.154, 0.7461], ["Si", 0.4472, 0.7114, 0.024], ["O", 0.1789, 0.0671, 0.8959], ["O", 0.1302, 0.0123, 0.4393], ["Si", 0.3112, 0.021, 0.8879], ["O", 0.1748, 0.6564, 0.7196], ["N", 0.7666, 0.1568, 0.025], ["O", 0.6096, 0.2152, 0.1944], ["O", 0.5536, 0.4316, 0.2204], ["Si", 0.8445, 0.8554, 0.9005], ["Si", 0.1364, 0.6666, 0.5919], ["Y", 0.0452, 0.4053, 0.8052], ["Si", 0.8088, 0.8591, 0.4409], ["Si", 0.7655, 0.5816, 0.4194], ["Si", 0.9072, 0.7852, 0.66], ["O", 0.8652, 0.1144, 0.4384], ["O", 0.2507, 0.5482, 0.1729], ["N", 0.8686, 0.9208, 0.0225], ["Y", 0.9352, 0.7905, 0.1621], ["Si", 0.0634, 0.1414, 0.9267], ["O", 0.2873, 0.4516, 0.3717], ["N", 0.4323, 0.459, 0.8672], ["Si", 0.4996, 0.953, 0.0234], ["N", 0.8265, 0.8818, 0.5843], ["N", 0.9001, 0.5094, 0.4097], ["O", 0.8452, 0.1613, 0.6508], ["O", 0.331, 0.126, 0.3754], ["O", 0.6422, 0.5549, 0.8208], ["Si", 0.2615, 0.0545, 0.4684], ["Y", 0.2766, 0.3304, 0.5352], ["O", 0.0951, 0.7046, 0.0814], ["O", 0.3132, 0.8832, 0.861], ["O", 0.3007, 0.3024, 0.8751], ["Y", 0.0377, 0.2894, 0.1361], ["O", 0.077, 0.9082, 0.1945], ["O", 0.2242, 0.15, 0.5656], ["Y", 0.7486, 0.4631, 0.6982], ["Y", 0.0207, 0.1614, 0.5478], ["O", 0.198, 0.0996, 0.1682], ["O", 0.9628, 0.5678, 0.8697], ["O", 0.6748, 0.5729, 0.314], ["O", 0.238, 0.4172, 0.6964], ["N", 0.4356, 0.2965, 0.0661]]}, "run_times": ["r²SCAN and HSE06 on the channel's crystal in our DFT code (4 atoms): 11 s on 16 vCPUs (Intel Xeon).", "melt, quench and vibrations of the glass with PET-MAD, 6 runs (115 atoms): 2,150 to 2,981 s each on 4 vCPUs (AMD EPYC).", "r²SCAN relaxation of the glass in our DFT code, 6 runs (115 atoms): 141 to 360 s each on 16 vCPUs (AMD EPYC, Intel Xeon).", "levels of the glass in our DFT code, once with HSE06 and twice with dielectric-dependent PBE0, 6 runs (115 atoms): 164 to 288 s each on 16 vCPUs (AMD EPYC, Intel Xeon).", "melt and quench of the insulator on the channel with PET-MAD, 10 runs (294 atoms): 1,174 to 3,947 s each on 16 vCPUs (AMD EPYC, Intel Xeon).", "r²SCAN relaxation of the stack in our DFT code, 10 runs (384 atoms): 326 to 745 s each on 16 vCPUs (AMD EPYC, Intel Xeon)."]}